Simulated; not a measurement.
{"formula": "TiTaTe4", "space_group": "P-3m1", "property": "optical response and colour of a metal", "method": {"name": "r²SCAN+rVV10", "program": "dft", "known_error": "In our tests on 21 metals, its reflectance near 633 nm missed the measured one by 4 percentage points in the median, but by 19 to 28 in copper, TiN and AuAl₂, and in an earlier test by 38 in VN."}, "notes": ["The spectrum is that of independent particles, without local fields or spin–orbit coupling. The free electrons' damping isn't calculated, but taken as 0.1 eV. The transitions between bands are smeared by 0.1 eV, and their lifetimes, which would smooth peaks and dips, are left out.", "A reflectance is a flat surface's at normal incidence, and the colour is that of its mirror reflection in daylight. They and ε are means over polarisations. The film is free-standing and has that mean ε, and the sunlight is AM1.5G. The sphere is far smaller than the wavelength, and a value for a range is a mean over photon energy. The dip is the lowest clear local minimum from 390 to 750 nm, and its place is only rough.", "Local fields would change ε most for light polarised perpendicular to its layers.", "The lowest plasmon is taken as the first energy at which ε₁ rises through zero with an ε₂ under 2, or under 5 if that zero is sharp. The strongest peak of energy loss can lie far higher. Over 8 eV ε₁ often grazes zero, so the plasmon can be many eV wide, and another zero could have counted. Its energy hasn't been tested against measurement."], "structure": {"cell": {"a": 3.736, "c": 13.568}, "sites": [["Ti", "1a", 0, 0, 0], ["Ta", "1b", 0, 0, 0.5], ["Te", "2d", "1/3", "2/3", 0.1267], ["Te", "2d", "1/3", "2/3", 0.6313]], "relaxed_in": "r²SCAN+rVV10", "starting_structure": "a calculated one from the Materials Project"}, "values": {"unscreened_plasma_energy_of_free_electrons_eV": 3.32, "least_unscreened_plasma_energy_over_polarisations_eV": 1.44, "polarisation_of_plasmon_and_onset": "across c", "lowest_plasmon_eV": 18.03, "interband_onset_eV": null, "reflectance_percent": {"450 nm": 32, "550 nm": 34, "633 nm": 36, "650 nm": 37}, "permittivity_at_633_nm": {"ε1": 3.9, "ε2": 6.9}, "dip_in_reflectance": {"wavelength_nm": 470, "reflectance_percent": 31}, "interband_ε2": {"0.5 eV": 30, "0.75 eV": 22, "1 eV": 23, "1.25 eV": 14, "1.5 eV": 10, "2 eV": 6.7, "3 eV": 8.6, "5 eV": 7.9}, "colour_CIELAB": {"L*": 65, "a*": 1, "b*": 2, "C*": 2}, "sunlight_absorbed_by_an_opaque_piece_percent": 56, "daylight_through_a_10_nm_film_percent": 49, "width_of_hyperbolic_range_eV": 0.0, "absorption_of_a_small_sphere_in_water_um2_per_um3": {"400 to 700 nm": 16, "700 to 1350 nm": 7.4}, "mean_interband_ε2_from_800_to_2500_nm": 20}, "ground_state": {"method": "r²SCAN+rVV10", "program": "dft", "energy_above_hull_meV_per_atom": 19, "magnetic_order": "none"}, "notes_on_the_results": {"notes": ["The free electrons' plasma energy is 3.32 eV (3.9 across c and 1.4 along c). The plasmon is given for light polarised across c, where the crystal conducts best. That polarisation's ε₁ first rises through zero at 1.95 eV, but with an ε₂ of 7.3 that is too damped to count as a plasmon. The lowest zero that is sharp, or has little loss, is the plasmon at 18.03 eV.", "Up to 8 eV, the mean ε₂ of the transitions between bands has local peaks of 31 at 0.6 eV and 11 at 4.3 eV. For light polarised across c, the ε₂ of the transitions between bands is already over 1 at 0.3 eV, the lowest energy that is looked at, so no onset is given. A clear window, in which it stays under 1 just above the plasmon, is looked for only where the plasmon lies under 5 eV.", "At 633 nm, depending on the polarisation, it reflects 37% across c and 33% along c, a contrast of 4 points.", "Between 0.5 and 5 eV, a small sphere of it in water absorbs with its most prominent peak at 1.88 eV, where its cross-section for each volume is 17 μm² per μm³ and ε is −1.1 + 7.6i for the polarisation that absorbs most. By 5 eV that cross-section has risen further, to 54. The sphere's plasmon needs ε₁ near −3.5 and a small ε₂.", "From 0.72 eV to 1.95 eV, ε₁ is negative for one polarisation and positive for another, and that is the widest of several such stretches. But to count as hyperbolic it has to be larger in size than ε₂ in both, and no such range is 0.05 eV wide. Within that stretch it comes nearest at 1.56 eV, where ε is −6.5 + 12i across c and 10 + 4.8i along c."]}, "run_times": {"this_property": ["r²SCAN+rVV10 single point with independent-particle optics (6 atoms, 450 k-points, 102 bands, k·p interpolation between the k-points): 85 s on 4 vCPUs (Intel Xeon)."]}}